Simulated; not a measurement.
{"formula": "Cu2F3", "space_group": "Imm2", "property": "band gap", "method": {"name": "HSE06, without phonons or spin–orbit coupling", "program": "dft", "known_error": "In our tests HSE06 and r²SCAN disagreed on which magnets are half-metals, as on Co₂MnSi and Co₂FeSi, and we have no test of one spin's gap against measurement."}, "notes": ["HSE06 exaggerates a metal's splitting of the spins, and can make a half-metal of one that really has no such gap, or no moments.", "The calculation keeps the crystal's symmetry, so it could miss a gap that needs orbitals or charges to order, or atoms to pair.", "The remaining notes are on the crystal's structure and ground state.", "Without a U, r²SCAN can turn an insulating oxide or halide with moments into a metal.", "r²SCAN can give a metal moments that are too large, or that the real one lacks, and can choose the wrong order."], "caution": "The crystal's structure or ground state is in some doubt; see the notes after the results.", "structure": {"cell": {"a": 4.03, "b": 9.568, "c": 3.202}, "sites": [["Cu", "4d", 0, 0.1538, 0], ["F", "2a", 0, 0, 0.4068], ["F", "4d", 0, 0.3091, 0.5829]], "relaxed_in": "r²SCAN", "starting_structure": "a calculated one from the Open Quantum Materials Database"}, "values": {"band_gap_eV": 0.0, "gap_of_one_spin_eV": 3.98, "sizes_of_the_largest_moments_within_atomic_spheres_μB": {"Cu": 0.44}}, "ground_state": {"method": "r²SCAN", "program": "dft", "energy_above_hull_meV_per_atom": 134, "band_gap_eV": 0.0, "magnetic_order": "ferromagnetic"}, "notes_on_the_results": {"notes": ["It is a half-metal in HSE06: the majority spin has a gap of 3.98 eV, with the Fermi level about 2.8 eV above the gap's lower edge.", "In r²SCAN it is a half-metal too.", "The remaining notes are on the crystal's structure and ground state.", "Another structure of this formula, one built by analogy with a form of Ag₂F₃, in space group C2/c, lies 21 meV per atom below the crystal."]}, "run_times": {"this_property": ["HSE06 single point with band energies, 2 runs (5 atoms, 243 k-points, bands at 15 k-points, spin-polarised): 3.3 to 3.8 min each on 16 vCPUs (AMD EPYC).", "PBEsol+U single point, 2 runs (5 atoms, 48 k-points, spin-polarised): 6 s each on 4 vCPUs (AMD EPYC).", "PBEsol+U search for the lowest filling of the orbitals (5 atoms, 48 k-points, spin-polarised, light settings): 11 s on 4 vCPUs (AMD EPYC).", "Together these used 1.9 vCPU-hours."]}}